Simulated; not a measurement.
{"formula": "PdAg2Au", "space_group": "I4/mmm", "property": "relaxed structure and formation energy", "method": {"name": "r²SCAN", "program": "dft", "known_error": "On alloys and other crystals with few anions or none in our tests, it missed measured formation enthalpies by 0.05 eV per atom and volumes by 1.5% on average. Its competing phases and elements may have used any of our builds. Put on one zero, their energies agreed within 0.13 meV per atom in nine of ten, but about one magnetic run in fifty ended in another state."}, "notes": ["A learned potential took the relaxation's first steps, and DFT finished it. No distortion of lower symmetry was looked for, except any that an order of spins or orbitals brings, so the crystal may be unstable against one.", "The values with spin–orbit coupling rest on a further run, with no atom moved. All the others leave it out.", "The hull is built from a list of measured and predicted phases of these elements, in the same method. Most of those were relaxed by a learned potential and then loosely by DFT, which in a few left the potential's cell as it was.", "In our tests the cohesive energies of 22 transition metals missed by 0.4 eV per atom on average, and a compound carries its elements' errors in proportion.", "The states at the Fermi level are averaged over about 0.1 eV.", "The formation energy is relative to fcc Pd (ferromagnetic in r²SCAN, unlike the real metal; the moments lower that metal by about 10 meV per Pd atom), fcc Ag and fcc Au."], "caution": "Some of these results are doubtful; see the notes after them.", "structure": {"cell": {"a": 4.059, "c": 8.087}, "sites": [["Pd", "2a", 0, 0, 0], ["Ag", "4d", 0, 0.5, 0.25], ["Au", "2b", 0, 0, 0.5]], "relaxed_in": "r²SCAN", "before_relaxation": {"source": "a calculated one from the Alexandria database", "space_group": "I4/mmm", "cell": {"a": 4.114, "c": 8.126}, "sites": [["Pd", "2a", 0, 0, 0], ["Ag", "4d", 0, 0.5, 0.25], ["Au", "2b", 0, 0, 0.5]]}}, "values": {"formation_energy_eV_per_atom": -0.115, "energy_above_hull_meV_per_atom": 0, "cohesive_energy_eV_per_atom": 3.43, "band_gap_eV": 0.0, "states_at_fermi_level_per_eV_per_atom": 0.28, "unenhanced_sommerfeld_coefficient_mJ_per_K2_per_mol_of_atoms": 0.67, "density_g_per_cm3": 12.94, "volume_Å3_per_atom": 16.65, "magnetic_order": "none", "formation_energy_with_spin_orbit_eV_per_atom": -0.115, "band_gap_with_spin_orbit_eV": 0.0, "states_at_fermi_level_with_spin_orbit_per_eV_per_atom": 0.29, "dimensions_of_bonding": 3, "is_polar": false, "nearest_neighbours_Å": {"Ag–Au": 2.86, "Pd–Ag": 2.86}, "neighbours": {"Pd": "8 Ag at 2.86 Å and 4 Au at 2.87 Å [cuboctahedron]", "Ag": "4 Pd at 2.86 Å, 4 Au at 2.86 Å and 4 Ag at 2.87 Å [cuboctahedron]", "Au": "8 Ag at 2.86 Å and 4 Pd at 2.87 Å [cuboctahedron]"}, "lowest_mixture_of_other_formulas": [{"formula": "Pd2Ag4Au3", "space_group": "C2/m", "share_of_atoms": 0.529, "formation_energy_eV_per_atom": -0.115, "structure_is_from": "Alexandria"}, {"formula": "Pd2Ag5Au", "space_group": "Pbam", "share_of_atoms": 0.353, "formation_energy_eV_per_atom": -0.093, "structure_is_from": "Alexandria"}, {"formula": "Pd3Ag3Au2", "space_group": "Pmmm", "share_of_atoms": 0.118, "formation_energy_eV_per_atom": -0.113, "structure_is_from": "Alexandria"}], "energy_above_that_mixture_meV_per_atom": -8}, "notes_on_the_results": {"notes": ["Another structure of this formula, one from Alexandria in space group P4/mmm, lies 1 meV per atom below the crystal, which counts as a tie, and has nearly the same volume.", "No lower state came from starting with parallel spins."]}, "run_times": {"relaxation_and_ground_state": ["The learned potential PET-MAD, first guess at the structure, which DFT may not use (4 atoms): 12 s on 4 vCPUs (AMD EPYC).", "r²SCAN single point, 4 runs (4 atoms): from 9 s (432 k-points, light settings) to 14 s (432 k-points, spin-polarised, light settings) on 4 vCPUs (Intel Xeon), summing to 43 s.", "r²SCAN relaxation (4 atoms, 600 k-points, 5 steps): 19 s on 4 vCPUs (Intel Xeon).", "r²SCAN relaxation (4 atoms, 3,200 k-points, 6 steps): 28 s on 16 vCPUs (Intel Xeon).", "r²SCAN single point with band energies (4 atoms, 800 k-points, bands at 278 k-points): 23 s on 4 vCPUs (Intel Xeon).", "r²SCAN single point with density of states (4 atoms, 2,025 k-points): 27 s on 4 vCPUs (Intel Xeon).", "r²SCAN+SOC single point with density of states (4 atoms, 2,025 k-points): 21 s on 16 vCPUs (Intel Xeon).", "Together these used 21 vCPU-minutes."]}}